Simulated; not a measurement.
{"formula": "Sr3Zn2Ga9", "space_group": "Immm", "property": "Bader charges", "method": {"name": "r²SCAN, with Bader's analysis of the density", "program": "our DFT code", "known_error": "In our tests on over 100 crystals, our DFT code's and VASP's mean charges of an element differed by 0.01 e in the median, and by about 0.3 e at most, in perchlorates, where our DFT code's match a calculation with all the electrons."}, "notes": ["Sites are numbered by element in the order of the structure's list, and are given only where an element's atoms differ by 0.05 e or more.", "A Bader charge is not an oxidation state: in a salt it's usually smaller, and in an alloy it also counts how the atoms share the space.", "Our own script averages the atoms' charges, and gives any maximum of the density on a bond between two like atoms of a non-metal or metalloid to those atoms.", "Electrons between the atoms, as in an electride, count as an atom's unless the density has a maximum there."], "values": {"mean_charges_e": {"Sr": 1.31, "Zn": -0.13, "Ga": -0.41}, "charges_of_unlike_sites_e": {"Ga1": -0.35, "Ga2": -0.36, "Ga3": -0.47}, "mean_basin_volumes_Å3": {"Sr": 18.5, "Zn": 18.8, "Ga": 21.8}}, "structure": {"cell": {"a": 4.435, "b": 9.931, "c": 13.15}, "sites": [["Sr", "2a", 0, 0, 0], ["Sr", "4i", 0, 0, 0.3112], ["Zn", "4h", 0, 0.2107, 0.5], ["Ga", "2d", 0.5, 0, 0.5], ["Ga", "8l", 0, 0.2751, 0.1462], ["Ga", "8l", 0, 0.367, 0.3403]], "relaxed_in": "r²SCAN", "starting_structure": "a calculated one from the Alexandria database"}, "ground_state": {"method": "r²SCAN", "program": "our DFT code", "energy_above_hull_meV_per_atom": 85, "magnetic_order": "none"}, "run_times": {"this_property": ["Our DFT code, r²SCAN single point with Bader charges (14 atoms, 324 k-points): 18 s on 16 vCPUs (AMD EPYC)."]}}